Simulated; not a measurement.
{"formula": "Rb2YScTe4", "space_group": "P2/m", "property": "point defect", "of": {"defect": "Ba on Rb's site", "site": ["Rb", "1e", 0.5, 0.5, 0]}, "method": {"name": "r²SCAN+rVV10 supercell at one k-point, searched from several starting structures in PBEsol, corrected for its size, and set against HSE06's band edges", "program": "VASP 6.6.1, with our DFT code for the band edges and the permittivity, and pydefect 0.10.1 for the correction"}, "notes": ["Charges from +1 to −1 were calculated, in a supercell of 48 atoms whose images lie 9.8 Å apart. There, at one mean-value k-point, away from Γ, VASP relaxed eleven defect structures with PBEsol, and then, with r²SCAN+rVV10, the best at each charge that the defect held. A relaxation stops, often at its first step in the second functional, once it is predicted to gain under 4 meV more in the first or 8 meV in the second, and that gain is counted. One that runs out of steps may have up to 50 meV left. The size correction (after Kumagai and Oba) uses a static permittivity of 7.7 to 15.2 by axis. Of two sites it is on the one that is lowest at a charge of +1, by 0.13 eV in PBEsol. Its other charges were started only there, and on another site its levels may differ.", "Only the nearest neighbours are listed, so longer bonds may be left out.", "The remaining notes are on the crystal's structure and ground state.", "The gap in r²SCAN+rVV10 is typically 20 to 30% too narrow, by our tests.", "With spin–orbit coupling a gap in r²SCAN+rVV10 is usually too narrow, so it needn't be nearer the real one than the gap without."], "caution": "Some of these results are doubtful; see the notes after them.", "structure": {"cell": {"a": 7.622, "b": 4.396, "c": 8.789, "beta": 106.77}, "sites": [["Rb", "1a", 0, 0, 0], ["Rb", "1e", 0.5, 0.5, 0], ["Y", "1f", 0, 0.5, 0.5], ["Sc", "1g", 0.5, 0, 0.5], ["Te", "2m", 0.2433, 0, 0.6993], ["Te", "2n", 0.2786, 0.5, 0.306]], "relaxed_in": "r²SCAN+rVV10", "starting_structure": "a calculated one from the Alexandria database"}, "values": {"host_band_gap_eV": 1.76, "stable_charges": [1, 0], "transition_levels": [{"charges": "+1/0", "above_valence_band_eV": 1.7, "below_conduction_band_eV": 0.06, "kind": "shallow donor"}], "formation_energy_with_fermi_level_at_valence_band_top_eV": {"+1": -0.96, "0": 0.75}, "formation_energy_with_fermi_level_in_mid_gap_eV": -0.08, "growth_for_these_energies": {"favours_the_defect": "most", "chemical_potentials_from_elements_at_0_K_eV": {"Ba": -1.95, "Rb": -0.9}, "in_equilibrium_with": ["the phases into which the crystal would decompose, in its place", "solid RbScTe₂ (structure by analogy)", "solid BaTe from the Materials Project", "solid ScTe from the Materials Project"]}}, "ground_state": {"method": "r²SCAN+rVV10", "program": "our DFT code", "energy_above_hull_meV_per_atom": 8, "magnetic_order": "none"}, "notes_on_the_results": {"notes": ["Aligned by the mean electrostatic potential, HSE06's valence-band top lies 0.20 eV below r²SCAN+rVV10's, and its conduction-band bottom 0.25 eV above r²SCAN+rVV10's, whose gap is 1.31 eV with the supercell's settings. These values leave out spin–orbit coupling, which narrows the ground state's gap by 0.29 eV. Unless it is said below, a deep level stays put while those edges move, so its depth changes by that edge's shift.", "The level (+1/0) is shallow: no deeper state of its electron was found by a search that began in PBEsol, and a hydrogen-like model with a calculated band mass of 0.63 free-electron masses binds it by roughly 0.059 eV.", "At a charge of +1, it has 6 Te at 3.50 Å, where Rb had 6 Te at 3.56 Å.", "These energies put the crystal 8 meV per atom above its competing phases of other formulas, which is within the functional's error, so it is taken as level with them, which narrows the chemical potentials' range or fixes them.", "At a charge of −1 the extra electrons spread widely from each of the search's usual starting structures that settled in PBEsol, whose conduction band lies too low. So four distorted starting structures were relaxed again at a k-point where that band lies 0.18 eV higher. None gave a settled structure with those electrons localised in the gap. A DX centre isn't ruled out.", "With the Fermi level less than 0.96 eV above the valence-band top its energy is below zero, so it would form until it had pushed the Fermi level back."], "on_the_method": {"known_error": "Twenty donors' levels were 0.15 eV from measured ones on average, but the seven deeper than 0.1 eV were 0.4 off and the worst 1.4; formation energies were 0.5 eV off for Schottky and Frenkel pairs, nearly all in halides, and a like calculation of neutral oxygen vacancies was 0.8 eV off."}}, "run_times": {"this_property": ["Our DFT code, r²SCAN single point, 2 runs (8 atoms): 12 s (36 k-points) and 16 s (140 k-points) on 4 vCPUs (Intel Xeon).", "Our DFT code, r²SCAN single point with band energies (8 atoms, 36 k-points, bands at 96 k-points): 5 s on 16 vCPUs (AMD EPYC).", "Our DFT code, r²SCAN single point with band energies, 2 runs (8 atoms): 12 s (36 k-points, bands at 21 k-points) and 15 s (72 k-points, bands at 4 k-points) on 4 vCPUs (Intel Xeon).", "Our DFT code, HSE06 single point with band energies (8 atoms, 48 k-points, bands at 2 k-points): 2.4 min on 16 vCPUs (Intel Xeon).", "Our DFT code, r²SCAN DFPT Γ-point phonons, permittivity and Born charges with their ground state (8 atoms, 80 k-points, further k-points of its own for the field's response): 43 s on 16 vCPUs (AMD EPYC).", "pydefect, finite-size charge corrections, 10 runs: 2 to 4 s each on 4 vCPUs (AMD EPYC), summing to 28 s.", "Its runs, timed or not, include those on the perfect crystal, and any on an element, but not those behind its hull of competing phases."]}}